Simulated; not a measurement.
{"material": "amorphous SiO₂/largely crystalline HfO₂ with an oxide layer of 75% Po and 25% Dy", "family": "dipole layers between amorphous silica and largely crystalline hafnia", "design": {"dopant": "Dy", "codopant": "Po", "share": 75}, "added_cations_1e14_per_cm2": {"Dy": 1.81, "Po": 5.44}, "method": "Learned potentials made this structure. NEP89 quenched the two films, and PET-MAD relaxed them, and then, with every mass set to 25 u, melted the middle of the stack at 5000 K, held it at 3200 K for 4.5 ps, cooled it to 1400 K in 9 ps and then to 100 K, and relaxed it. r²SCAN in our DFT code at 500 eV (PAW, Γ point, dipole correction) then relaxed it for up to 12 steps, towards 0.12 eV/Å. Atoms tagged 0 stayed where the potentials put them, and those tagged 2 moved as one body. The undoped stacks' and crystalline oxides' values were calculated beforehand in our DFT code, with the same PAW files. A threshold shift is the vacuum step of a blank, which is the same stack with a layer of HfO₂, less this stack's. The learned potential is poor for open 4f shells, so it melted Y in place of Dy, and only the DFT relaxation tells the two apart. There Dy is trivalent, with its 4f electrons held in the core, so their levels are left out of the gap.", "check_against_measurements": "This method missed its check: for six elements, differences between mean shifts were 0.32 V off, where 0.25 was allowed and predicting no change gives 0.44. That supports a large change's direction, and not its size. The other quantities are unchecked. Measured with Dy alone, in other stacks: about −0.25 V from a 1 nm cap, of which an unknown share reached the interface (Van Elshocht et al., Journal of Vacuum Science and Technology B 27, 209, 2009). No measured shift was compared for Po.", "limits": "There is no silicon channel, gate metal or fixed charge, and the layer was put at the interface by hand. The potentials have no explicit long-range electrostatics. PET-MAD's energies favour large dipoles more than r²SCAN's do, so it probably exaggerates differences between layers. The slab's free faces can set its gap. The melt's height is fixed by an assumed volume for each oxide, which the added thickness mostly repeats.", "note": "This is one small glass. Its step scatters from glass to glass by 0.6 to 1.2 V, depending on the layer, so only the mean of many is a prediction. A state's shares are as our DFT code divides it among the atoms, and another division would give other shares.", "caution": "Some of these results are doubtful; see the notes after them.", "zero_of_the_shifts": "The blank only adds HfO₂ to HfO₂, which should shift nothing, yet its vacuum step lies 0.26 ± 0.05 V from that of the stack with no layer, for an unknown cause. So the zero of these shifts is unsure by about that much, and those from the blank were mostly more negative than the measured ones.", "threshold_shift_of_all_cells_V": {"mean": -0.756, "standard_error": 0.068, "cells": 127, "mean_from_the_stack_with_no_layer": -0.495}, "r2SCAN": {"vacuum_step_hafnia_less_silica_eV": -2.165, "slab_gap_eV": 1.62, "highest_filled_state_shares": {"O": 0.93, "Si": 0.07, "Hf": 0.0, "Po": 0.0, "Dy": 0.0}, "lowest_empty_state_shares": {"O": 0.46, "Si": 0.0, "Hf": 0.04, "Po": 0.48, "Dy": 0.02}, "threshold_shift_V": 0.77, "largest_force_left_eV_per_angstrom": 0.115, "dopants": {"Dy": {"effective_coordination_number": 6.1, "oxygen_bond_angstrom": 2.3, "share_of_its_oxygens_on_Si": 0.23, "share_of_its_oxygens_on_Hf": 0.69}, "Po": {"effective_coordination_number": 4.04, "oxygen_bond_angstrom": 2.119, "share_of_its_oxygens_on_Si": 0.27, "share_of_its_oxygens_on_Hf": 0.55}}, "Si_O_Si_bridges": 44, "oxygens_on_one_Si": 8, "O_O_bonds": 0}, "structure_from_the_learned_potentials": {"cell_angstrom": [10.5, 10.5, 30.0], "elements": "O O Si O Si O O O O O Si Si O O O O O O O Si O O Si O O O O O Si O O O O Si O Si O Si O O Si O O O Si O O O Si O Si Si Si Si Si O O O O O O O O O Si Si Si Si O Si O Si O O O Hf O O O O O O O Hf Hf O O O O O Hf Hf O O O O O O Hf Hf O O Hf O Hf O O Hf Hf O Hf Hf O O Hf O Hf O O Hf O O O O O O Hf O Hf O O Hf O O O Hf O Hf Hf O O Hf Hf O Po Po O Po O O Po O Po O O O O O Po O O Dy Dy O O O O", "tags": "11101100100001111100010011001010101110101001101101000000001100000111111121221212111222211121221111211111122112211222122221212222112211121122211211111111111111111111111", "positions_angstrom": [[3.264, 6.107, 12.002], [10.166, 4.252, 9.639], [1.223, 0.675, 9.486], [2.556, 7.418, 8.942], [8.975, 3.896, 10.715], [6.43, 1.804, 18.288], [2.048, 0.667, 8.115], [3.734, 3.728, 6.181], [1.41, 9.65, 10.037], [0.396, 8.59, 7.897], [4.088, 7.032, 8.592], [5.14, 9.681, 7.062], [4.251, 5.845, 7.504], [9.295, 5.566, 15.17], [6.942, 8.574, 12.995], [2.038, 10.368, 18.321], [0.128, 7.451, 10.145], [0.814, 1.836, 13.23], [7.866, 5.01, 7.792], [4.957, 4.532, 6.866], [5.914, 10.472, 8.264], [8.115, 10.498, 9.722], [1.022, 4.642, 8.755], [4.654, 8.32, 7.802], [8.968, 2.275, 10.898], [6.516, 8.618, 10.372], [7.579, 8.41, 8.093], [7.849, 2.363, 8.532], [6.798, 9.638, 14.16], [9.134, 9.117, 6.02], [4.836, 4.138, 11.512], [1.551, 3.405, 7.843], [7.507, 4.318, 10.138], [1.189, 8.236, 9.245], [8.466, 7.055, 11.458], [10.049, 7.384, 11.648], [5.958, 6.505, 12.056], [7.139, 3.821, 8.612], [0.63, 6.251, 12.213], [9.204, 5.132, 5.649], [1.872, 5.405, 11.554], [6.347, 9.361, 5.987], [3.873, 10.435, 6.389], [2.003, 5.137, 9.941], [6.978, 7.706, 11.638], [7.524, 7.031, 5.906], [4.464, 3.064, 20.19], [10.038, 7.174, 17.51], [2.306, 0.413, 6.531], [1.718, 1.69, 10.653], [7.704, 5.474, 6.244], [7.001, 9.549, 9.087], [0.225, 5.644, 6.037], [2.143, 3.384, 6.301], [7.676, 8.526, 6.468], [5.615, 3.677, 8.083], [6.231, 4.824, 5.837], [2.024, 1.841, 5.798], [4.788, 6.385, 9.873], [10.248, 1.108, 8.98], [0.423, 7.21, 5.581], [0.58, 5.734, 7.631], [1.295, 9.807, 5.866], [1.266, 4.502, 5.472], [0.193, 8.676, 6.306], [4.74, 5.726, 11.356], [7.129, 2.005, 14.207], [8.763, 1.44, 9.519], [10.038, 8.658, 12.615], [5.02, 2.585, 12.067], [3.484, 2.119, 12.609], [1.94, 2.296, 12.147], [9.266, 6.859, 22.693], [2.847, 9.004, 16.129], [7.516, 9.612, 24.466], [5.769, 8.323, 24.087], [9.96, 10.217, 18.215], [2.271, 4.34, 22.503], [5.664, 1.614, 11.036], [4.02, 1.929, 24.525], [4.116, 0.392, 20.884], [0.926, 5.654, 20.831], [2.175, 4.828, 18.786], [9.273, 3.081, 24.091], [0.518, 0.496, 22.992], [5.774, 4.331, 22.506], [0.522, 1.93, 24.52], [5.333, 9.882, 14.854], [5.95, 6.89, 19.714], [0.5, 0.205, 20.872], [9.267, 8.324, 24.085], [9.224, 9.965, 20.126], [4.014, 9.614, 24.461], [7.518, 7.172, 24.513], [9.119, 2.186, 18.901], [10.461, 8.652, 15.514], [3.621, 8.306, 20.347], [7.711, 9.154, 15.432], [7.518, 5.74, 22.987], [5.744, 4.713, 20.352], [1.856, 9.738, 13.568], [0.317, 3.032, 20.844], [9.01, 3.728, 20.47], [1.056, 0.44, 16.001], [2.321, 6.708, 19.82], [4.015, 7.174, 24.513], [4.018, 4.369, 24.459], [2.081, 3.73, 20.508], [2.3, 9.985, 20.231], [0.514, 9.615, 24.457], [4.017, 5.743, 22.987], [5.844, 1.463, 20.17], [7.688, 5.463, 20.888], [7.522, 1.927, 24.528], [4.019, 0.496, 22.999], [0.52, 4.37, 24.454], [8.848, 7.405, 15.901], [5.772, 9.582, 22.508], [2.269, 6.862, 22.689], [5.773, 3.078, 24.093], [2.271, 1.61, 22.705], [7.519, 0.34, 20.857], [5.768, 6.856, 22.696], [4.128, 1.165, 16.786], [2.266, 9.586, 22.503], [9.27, 4.335, 22.503], [2.271, 3.081, 24.089], [5.771, 1.606, 22.712], [1.009, 8.86, 17.387], [6.583, 4.664, 18.544], [9.269, 1.61, 22.707], [7.52, 0.493, 23.0], [6.949, 1.756, 15.82], [3.843, 5.567, 20.839], [4.193, 4.879, 16.532], [2.267, 8.326, 24.082], [1.112, 8.351, 19.624], [0.585, 1.543, 17.743], [0.517, 5.745, 22.981], [7.523, 4.368, 24.461], [9.262, 9.585, 22.506], [7.893, 6.524, 18.943], [5.573, 8.657, 20.471], [0.519, 7.174, 24.509], [3.357, 6.61, 15.914], [10.461, 10.157, 14.006], [8.487, 2.872, 14.169], [7.873, 3.155, 17.448], [1.643, 3.928, 12.189], [9.996, 2.994, 16.656], [3.059, 0.211, 15.063], [1.882, 3.015, 16.658], [10.101, 4.01, 13.916], [2.383, 7.149, 17.715], [5.759, 9.933, 19.038], [5.869, 2.71, 13.508], [7.11, 2.983, 20.669], [7.372, 7.038, 17.132], [3.624, 3.095, 17.619], [8.294, 8.264, 19.898], [7.418, 0.533, 13.577], [0.503, 5.008, 17.176], [6.037, 0.036, 16.934], [1.622, 5.812, 15.43], [9.158, 4.54, 12.189], [9.236, 4.877, 18.768], [2.04, 2.211, 19.088]]}, "structure_after_r2SCAN": {"cell_angstrom": [10.5, 10.5, 30.0], "elements": "O O Si O Si O O O O O Si Si O O O O O O O Si O O Si O O O O O Si O O O O Si O Si O Si O O Si O O O Si O O O Si O Si Si Si Si Si O O O O O O O O O Si Si Si Si O Si O Si O O O Hf O O O O O O O Hf Hf O O O O O Hf Hf O O O O O O Hf Hf O O Hf O Hf O O Hf Hf O Hf Hf O O Hf O Hf O O Hf O O O O O O Hf O Hf O O Hf O O O Hf O Hf Hf O O Hf Hf O Po Po O Po O O Po O Po O O O O O Po O O Dy Dy O O O O", "tags": "11101100100001111100010011001010101110101001101101000000001100000111111121221212111222211121221111211111122112211222122221212222112211121122211211111111111111111111111", "positions_angstrom": [[3.335, 6.074, 12.002], [10.193, 4.258, 9.658], [1.218, 0.675, 9.472], [2.556, 7.418, 8.942], [8.982, 3.909, 10.712], [6.85, 1.79, 17.992], [2.048, 0.667, 8.115], [3.734, 3.728, 6.181], [1.364, 9.651, 10.053], [0.396, 8.59, 7.897], [4.088, 7.032, 8.592], [5.14, 9.681, 7.062], [4.251, 5.845, 7.504], [9.375, 5.629, 14.949], [7.157, 8.468, 12.961], [2.364, 10.443, 18.07], [0.198, 7.375, 10.138], [1.219, 1.657, 13.221], [7.866, 5.01, 7.792], [4.957, 4.532, 6.866], [5.914, 10.472, 8.264], [8.138, 10.476, 9.718], [1.022, 4.642, 8.755], [4.654, 8.32, 7.802], [8.976, 2.287, 10.913], [6.536, 8.608, 10.378], [7.579, 8.41, 8.093], [7.849, 2.363, 8.532], [6.997, 9.682, 13.956], [9.134, 9.117, 6.02], [4.894, 4.138, 11.357], [1.551, 3.405, 7.843], [7.521, 4.338, 10.129], [1.189, 8.236, 9.245], [8.524, 6.988, 11.354], [10.102, 7.272, 11.621], [6.016, 6.483, 12.042], [7.139, 3.821, 8.612], [0.69, 6.129, 12.186], [9.204, 5.132, 5.649], [1.967, 5.337, 11.52], [6.347, 9.361, 5.987], [3.873, 10.435, 6.389], [2.061, 5.109, 9.91], [7.056, 7.648, 11.574], [7.524, 7.031, 5.906], [4.966, 3.115, 19.773], [10.19, 7.241, 17.331], [2.306, 0.413, 6.531], [1.814, 1.689, 10.588], [7.704, 5.474, 6.244], [7.001, 9.549, 9.087], [0.225, 5.644, 6.037], [2.143, 3.384, 6.301], [7.676, 8.526, 6.468], [5.615, 3.677, 8.083], [6.231, 4.824, 5.837], [2.024, 1.841, 5.798], [4.827, 6.436, 9.867], [10.243, 1.132, 9.014], [0.423, 7.21, 5.581], [0.58, 5.734, 7.631], [1.295, 9.807, 5.866], [1.266, 4.502, 5.472], [0.193, 8.676, 6.306], [4.804, 5.721, 11.31], [7.363, 2.014, 13.936], [8.739, 1.444, 9.54], [10.121, 8.498, 12.655], [5.256, 2.585, 11.821], [3.753, 2.058, 12.422], [2.185, 2.24, 12.063], [9.793, 6.898, 22.362], [3.155, 9.05, 15.939], [8.043, 9.65, 24.135], [6.296, 8.361, 23.756], [10.306, 10.22, 18.016], [2.798, 4.378, 22.172], [5.923, 1.681, 10.777], [4.547, 1.968, 24.194], [4.558, 0.501, 20.571], [1.5, 5.713, 20.499], [2.75, 4.858, 18.455], [9.8, 3.119, 23.76], [1.045, 0.534, 22.661], [6.301, 4.369, 22.175], [1.049, 1.968, 24.189], [5.507, 9.902, 14.596], [6.383, 6.801, 19.348], [1.002, 0.239, 20.563], [9.794, 8.362, 23.754], [9.702, 9.92, 19.913], [4.541, 9.652, 24.13], [8.045, 7.21, 24.182], [9.591, 2.263, 18.536], [10.716, 8.707, 15.369], [4.158, 8.33, 19.974], [7.915, 9.314, 15.275], [8.045, 5.779, 22.656], [6.255, 4.738, 20.004], [2.129, 9.547, 13.432], [0.853, 3.104, 20.452], [9.511, 3.744, 20.132], [1.313, 0.474, 15.802], [2.85, 6.754, 19.457], [4.542, 7.212, 24.182], [4.545, 4.407, 24.127], [2.649, 3.781, 20.181], [2.81, 9.996, 19.936], [1.041, 9.653, 24.126], [4.544, 5.781, 22.656], [6.324, 1.472, 19.875], [8.192, 5.504, 20.557], [8.049, 1.966, 24.196], [4.546, 0.534, 22.668], [1.047, 4.408, 24.123], [9.05, 7.504, 15.643], [6.299, 9.62, 22.177], [2.796, 6.9, 22.358], [6.3, 3.116, 23.762], [2.798, 1.648, 22.373], [8.069, 0.414, 20.542], [6.295, 6.894, 22.365], [4.418, 1.181, 16.508], [2.793, 9.624, 22.172], [9.798, 4.373, 22.172], [2.798, 3.12, 23.758], [6.298, 1.645, 22.38], [1.313, 8.921, 17.163], [7.184, 4.653, 18.179], [9.796, 1.648, 22.376], [8.047, 0.531, 22.669], [7.098, 1.766, 15.538], [4.347, 5.576, 20.525], [4.4, 5.03, 16.073], [2.794, 8.364, 23.751], [1.574, 8.36, 19.351], [1.002, 1.644, 17.48], [1.044, 5.783, 22.65], [8.05, 4.406, 24.13], [9.789, 9.623, 22.175], [8.422, 6.564, 18.61], [6.202, 8.57, 20.148], [1.046, 7.212, 24.178], [3.441, 6.625, 15.388], [10.775, 10.131, 13.79], [8.794, 2.758, 14.075], [8.248, 3.12, 17.083], [1.808, 3.854, 12.163], [10.38, 3.175, 16.332], [3.325, 0.221, 14.817], [2.247, 3.063, 16.375], [10.255, 4.114, 13.844], [2.518, 7.08, 17.294], [6.223, 9.943, 18.801], [6.144, 2.785, 13.245], [7.588, 3.018, 20.326], [7.627, 7.148, 16.906], [4.025, 3.15, 17.263], [8.504, 8.303, 19.736], [7.596, 0.533, 13.286], [0.933, 5.095, 17.015], [6.315, 0.036, 16.68], [1.704, 5.758, 15.039], [9.178, 4.554, 12.176], [9.786, 4.96, 18.542], [2.598, 2.292, 18.732]]}, "notes_on_the_results": {"known_limit": "Where our DFT code holds a lanthanide's 4f shell in the core, it uses pslibrary's PAW files with an added f projector. That projector was set by agreement with VASP, so a repeat in VASP isn't wholly independent. "}, "run_times": ["melt and quench of 2 cells with the learned potential PET-MAD, 64 runs (167 atoms): 2,096 to 4,806 s each on 4 vCPUs (AMD EPYC, Intel Xeon).", "r²SCAN relaxation in our DFT code, 128 runs (167 atoms): 538 to 2,374 s each on 16 vCPUs (AMD EPYC, Intel Xeon).", "HSE06 single point in our DFT code, 4 runs (167 atoms): 766 to 1,958 s each on 16 vCPUs (AMD EPYC, Intel Xeon)."]}